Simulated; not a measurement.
{"formula": "RbK5F6", "space_group": "C2/m", "property": "effective masses", "method": {"name": "r²SCAN without spin–orbit coupling or phonons, as the bare bands' conductivity masses, averaged over each edge's carriers at 300 K", "program": "The DFT code and BoltzTraP2 26.3.1", "known_error": "We have no test on bands as narrow as its holes', whose masses depend strongly on the functional, and whose real carriers often hop as small polarons, while in our tests the electrons' masses of 12 semiconductors were 8% off HSE06's."}, "notes": ["A carrier's mass is the harmonic mean over directions.", "The distance to the next band is the least at one k-point, among the states within 0.1 eV of the edge.", "Coordinates of k are in the reciprocal axes of the conventional cell.", "The remaining notes are on the crystal's structure and ground state.", "The gap of a halide in r²SCAN is typically 25 to 35% too narrow, by our tests."], "caution": "Some of these results are doubtful; see the notes after them.", "structure": {"cell": {"a": 6.584, "b": 11.402, "c": 6.582, "beta": 109.49}, "sites": [["Rb", "2a", 0, 0, 0], ["K", "2d", 0, 0.5, 0.5], ["K", "4g", 0, 0.3334, 0], ["K", "4h", 0, 0.1663, 0.5], ["F", "4i", 0.2573, 0, 0.7441], ["F", "8j", 0.2438, 0.3285, 0.7461]], "relaxed_in": "r²SCAN", "starting_structure": "a calculated one from the Alexandria database"}, "values": {"electron_mass_mₑ": 0.54, "electron_density_of_states_mass_mₑ": 0.53, "effective_density_of_conduction_states_at_300_K_per_cm3": 9.8e+18, "conduction_bottom_at": "Γ", "distance_to_the_next_conduction_band_eV": 2.49, "hole_mass_mₑ": 12, "hole_masses_by_direction_mₑ": {"along [10−1]": 6.3, "along [101]": 22, "along b": 23}, "hole_density_of_states_mass_mₑ": 36, "effective_density_of_valence_states_at_300_K_per_cm3": 5.3e+21, "valence_top_at": "zone-boundary point k = (0.5, 0.5, −0.5)", "distance_to_the_next_valence_band_eV": 0.0}, "ground_state": {"method": "r²SCAN", "program": "dft", "energy_above_hull_meV_per_atom": 4, "magnetic_order": "none"}, "notes_on_the_results": {"notes": ["The valence band comes within 0.02 eV of its top at Γ too.", "The interpolation failed our checks on a uniform k-mesh of 240 points, so these masses are from one of 600, with any finer points near the band edges.", "A check of the slopes at some points suggests that the interpolation makes the holes about 11% too heavy."]}, "run_times": {"this_property": ["r²SCAN single point with band energies, 10 runs (12 atoms, 36 k-points): from 10 s (bands at 77 k-points) to 28 s (bands at 772 k-points) on 16 vCPUs (Intel Xeon), summing to 2.7 min.", "r²SCAN single point with band energies (12 atoms, 36 k-points, bands at 1 k-point): 12 s on 4 vCPUs (Intel Xeon).", "BoltzTraP2, band interpolation and Boltzmann transport, 2 runs (12 atoms, 18 bands): 13 s (602 irreducible k-points) and 44 s (1,708 irreducible k-points) on 4 vCPUs (AMD EPYC).", "Together these used 47 vCPU-minutes."]}}